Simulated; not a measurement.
{"formula": "CaY3Pt4", "space_group": "I4/mmm", "property": "Bader charges", "method": {"name": "r²SCAN, with Bader's analysis of the density", "program": "our DFT code", "known_error": "In our tests on over 100 crystals, our DFT code's and VASP's mean charges of an element differed by 0.01 e in the median, and by about 0.3 e at most, in perchlorates, where our DFT code's match a calculation with all the electrons."}, "notes": ["A Bader charge is not an oxidation state: in a salt it's usually smaller, and in an alloy it also counts how the atoms share the space.", "Our own script averages the atoms' charges, and gives any maximum of the density on a bond between two like atoms of a non-metal or metalloid to those atoms.", "Electrons between the atoms, as in an electride, count as an atom's unless the density has a maximum there.", "The values leave out spin–orbit coupling."], "caution": "The crystal's structure or ground state is in some doubt; see the notes after the results.", "values": {"mean_charges_e": {"Ca": 1.36, "Y": 1.76, "Pt": -1.66}, "mean_basin_volumes_Å3": {"Ca": 12.4, "Y": 14.4, "Pt": 28.1}}, "structure": {"cell": {"a": 4.914, "c": 13.905}, "sites": [["Ca", "2a", 0, 0, 0], ["Y", "2b", 0, 0, 0.5], ["Y", "4e", 0, 0, 0.2478], ["Pt", "8g", 0, 0.5, 0.129]], "relaxed_in": "r²SCAN", "starting_structure": "a calculated one from the Alexandria database"}, "ground_state": {"method": "r²SCAN", "program": "our DFT code", "energy_above_hull_meV_per_atom": 51, "magnetic_order": "none"}, "notes_on_the_results": {"notes": ["The remaining notes are on the crystal's structure and ground state.", "Another structure of this formula, one built by analogy with a form of GdY₃Pt₄, in space group Pm, lies 45 meV per atom below the crystal."]}, "run_times": {"this_property": ["Our DFT code, r²SCAN single point with Bader charges (8 atoms, 512 k-points): 22 s on 4 vCPUs (Intel Xeon)."]}}